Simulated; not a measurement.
{"formula": "NaCu2CmF8", "space_group": "I422", "property": "orbital make-up of the electronic states", "method": {"name": "r²SCAN+U (U = 3 eV on Cu), with Löwdin's projections of the states", "program": "our DFT code", "known_error": "In our tests on eleven compounds of Cr to Ni, VASP's U, which acts on other orbitals than our DFT code's, gave the d states 1 to 9 points more of the valence edge, in one made the lowest empty state another band's, and moved the d states' centre up by up to 0.4 eV and the anion's p down by up to 0.6 in the five where those were compared, while another choice of orbitals often changes a share by 10 to 60% of itself."}, "notes": ["Our DFT code projects the states on free atoms' orbitals, made orthogonal by Löwdin's method, and our own script averages over energy, so counts and shares are approximate.", "A shell's centre is the mean energy of the middle 80% of its filled states, over all its element's atoms, and its marks are the means around their 10% and 90% points. Its count includes its share of the bonds, so a formally empty shell has one too.", "What a shell has below the lowest energy that is counted, as in the 2s bands of N, O and F, is left out, so its count can be short.", "Energies are from the valence-band top, and states are counted down to −12 eV. A shell may have gaps between its marks, so its centre is a mean and needn't be a level. Weight in a distant band can pull a mark far out, and the centre too.", "The U lowers the filled states of the shell that it acts on and raises the empty ones, so these figures depend on its size.", "In reality the 5f states of Cm are much changed by spin–orbit coupling and by correlation, which are left out, so their figures are only a rough guide.", "The shares of the highest filled and the lowest empty state are means over any states that are degenerate with them. Those within 0.3 eV can differ, since a flatter band nearby can outweigh that state.", "The rest of the states lies in shells that aren't named, such as most elements' outer s, or in no orbital, as between the atoms. Most metals' empty p shells aren't projected on, so their neighbours' counts and shares take in part of that weight.", "The d shell of Cm is wide enough to take in part of the neighbours' states, so its weight in the filled states can be too high.", "The remaining notes are on the crystal's structure and ground state.", "Nearly all the compounds of Cm from which the hull is built are copies of like elements' compounds, so a missing competing phase is likelier than usual.", "In our tests on five chlorides and bromides, the gap in r²SCAN with a U was up to 1.5 eV too narrow. We have tested no fluoride, whose gap may be several eV too narrow.", "With spin–orbit coupling a gap in r²SCAN+U is usually too narrow, so it needn't be nearer the real one than the gap without.", "r²SCAN+U can choose the wrong magnetic order, or give one to a crystal that really has none."], "caution": "The crystal's structure or ground state is in some doubt; see the notes after the results.", "values": {"filled_shells": {"Cu 3d": {"electrons_per_atom": 9.1, "centre_eV": -3.51, "lower_mark_eV": -5.8, "upper_mark_eV": -1.8}, "Cm 6d": {"electrons_per_atom": 0.9, "centre_eV": -4.24, "lower_mark_eV": -5.7, "upper_mark_eV": -2.4}, "Cm 5f": {"electrons_per_atom": 7.1, "centre_eV": -0.3, "lower_mark_eV": -1.6, "upper_mark_eV": -0.1}, "F 2p": {"electrons_per_atom": 5.6, "centre_eV": -3.55, "lower_mark_eV": -5.3, "upper_mark_eV": -2.1}}, "shares_within_0.3_eV_of_the_valence_band_top_percent": {"Cm 5f": 89, "F 2p": 9, "Cu 3d": 1, "the rest": 1}, "shares_within_0.3_eV_of_the_conduction_band_bottom_percent": {"Cu 3d": 76, "F 2p": 20, "Cm 6d": 1, "Cm 5f": 1, "the rest": 3}, "shares_of_the_highest_filled_state_percent": {"Cm 5f": 86, "F 2p": 12, "Cu 3d": 1, "Cm 6d": 1, "the rest": 1}, "shares_of_the_lowest_empty_state_percent": {"Cu 3d": 78, "F 2p": 15, "Cm 6d": 3, "the rest": 4}, "other_spins_edge_below_the_valence_band_top_eV": 1.19, "other_spins_edge_above_the_conduction_band_bottom_eV": 2.51, "top_and_bottom_have_opposite_spins": false}, "structure": {"cell": {"a": 5.438, "c": 10.458}, "sites": [["Na", "2a", 0, 0, 0], ["Cu", "4d", 0, 0.5, 0.25], ["Cm", "2b", 0, 0, 0.5], ["F", "16k", 0.1734, 0.3185, 0.6241]], "relaxed_in": "r²SCAN+U (U = 3 eV on Cu)", "starting_structure": "a calculated one, made by putting other elements into a structure from the Materials Project or the Crystallography Open Database, with its cell estimated from like compounds, by learned potentials and a fit to DFT's volumes"}, "ground_state": {"method": "r²SCAN+U", "program": "our DFT code", "energy_above_hull_meV_per_atom": 1, "magnetic_order": "ferrimagnetic"}, "notes_on_the_results": {"notes": ["The remaining notes are on the crystal's structure and ground state.", "The electrons with a U may settle in several states, and this is the lowest that a search found in this cell."]}, "run_times": {"this_property": ["Our DFT code, r²SCAN+U single point with density of states (12 atoms, 5×5×5 k-mesh, 12×12×12 k-mesh for the density of states, spin-polarised): 64 s on 16 vCPUs (Intel Xeon)."]}}